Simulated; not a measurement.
{"formula": "Co3Ga2Al", "space_group": "P4/mmm", "property": "magnetic ground state among collinear orders", "method": {"name": "r²SCAN", "program": "dft", "known_error": "On metals of V to Ni other than oxides and halides in our tests, it told rightly whether a magnet has a net moment or is an antiferromagnet in 82 of 96, made strong magnets' net moments 14% too large on average, and gave moments to 13 of 22 that have no magnetic order. Its competing phases and elements may have used one too. Put on one zero, their energies agreed within 0.13 meV per atom in nine of ten, but about one magnetic run in fifty ended in another state."}, "notes": ["The moments are spins alone, and a site's is that within a sphere whose radius is about 0.4 of its atom's shortest bond.", "A label such as Co1 counts that element's sites, in the structure's order.", "r²SCAN can give a metal moments that are too large, or that the real one lacks, and can choose the wrong order."], "caution": "Some of these results are doubtful; see the notes after them.", "structure": {"cell": {"a": 2.87, "c": 8.397}, "sites": [["Co", "1a", 0, 0, 0], ["Co", "2g", 0, 0, 0.3331], ["Ga", "2h", 0.5, 0.5, 0.168], ["Al", "1d", 0.5, 0.5, 0.5]], "relaxed_in": "r²SCAN", "starting_structure": "a calculated one from the Open Quantum Materials Database"}, "values": {"magnetic_order": "antiferromagnetic", "kind_of_order_is_decided_in_this_method": true, "net_moment_μB_per_formula_unit": 0.0, "site_moments_μB": {"Co1": [0.72, -0.72], "Co2": [0.63, -0.63]}, "list_of_orders": [{"order": "the ground state's order (spins opposed in all of the Co1–Co2 pairs at 2.80 Å, all of the Co2–Co2 pairs at 2.80 Å and none of the Co1–Co1 pairs at 2.87 Å)", "energy_meV_per_magnetic_atom": -11.8}, {"order": "spins opposed in all of the Co1–Co2 pairs at 2.80 Å, all of the Co2–Co2 pairs at 2.80 Å and half of the Co1–Co1 pairs at 2.87 Å", "energy_meV_per_magnetic_atom": -1.2}, {"order": "spins opposed in all of the Co1–Co2 pairs at 2.80 Å, none of the Co2–Co2 pairs at 2.80 Å and none of the Co1–Co1 pairs at 2.87 Å", "energy_meV_per_magnetic_atom": 0}]}, "ground_state": {"method": "r²SCAN", "program": "dft", "energy_above_hull_meV_per_atom": 0}, "notes_on_the_results": {"notes": ["By their coarse meshes of k-points, the list's energies can be several meV off.", "Spins are opposed in all of the Co1–Co2 pairs at 2.80 Å and in all of the Co2–Co2 pairs at 2.80 Å. The spins form alternating (001) layers, 2.8 Å apart.", "This is the lowest state found from 14 collinear starts. The list's distances and energies, per Co, are from rougher runs with fewer k-points, on the structure relaxed from parallel spins. With the full k-points, and relaxed only where that promised a gain, this state lies 11.3 meV per Co below the state that parallel spins led to. Relaxing this order promised next to no gain, so its structure is the one to which the parallel start relaxed. Some spins of a parallel start turned over by themselves, so there is no relaxed parallel state to compare with. The list leaves out further states, from +0.8 up."]}}